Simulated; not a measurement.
{"formula": "KPdAsS4", "space_group": "I4/mcm", "property": "refractive index and optical absorption", "method": {"name": "r²SCAN+rVV10 by independent particles, moved to HSE06's gap, without excitons, local fields, phonons or spin–orbit coupling", "program": "dft", "known_error": "In our tests on 54 crystals with direct gaps over 1.2 eV, it missed the refractive index measured below the gap by 3% on average, while Abbe numbers were about a quarter too high, and absorption near the edge was often only half the measured."}, "notes": ["The onsets share the error of HSE06's gap. In our tests on nine compounds of Pd, Pt or Ir without moments, none an oxide, fluoride or chloride, HSE06 missed the measured gap by 0.3 eV on average, either way.", "Coordinates of k are in the reciprocal axes of the conventional cell.", "The remaining notes are on the crystal's structure and ground state.", "The gap in r²SCAN+rVV10 is typically 20 to 30% too narrow, by our tests."], "structure": {"cell": {"a": 7.71, "c": 12.617}, "sites": [["K", "4a", 0, 0, 0.25], ["Pd", "4d", 0, 0.5, 0], ["As", "4b", 0, 0.5, 0.25], ["S", "16l", 0.1485, 0.6485, 0.134]], "relaxed_in": "r²SCAN+rVV10", "starting_structure": "a calculated one, made by putting other elements into a structure from the Materials Project or the Crystallography Open Database and relaxing it with the learned potential PET-OMat"}, "values": {"refractive_index_at_long_wavelengths": 2.23, "electronic_permittivity": 4.96, "refractive_index_at_589_nm": 2.36, "refractive_index_at_589_nm_by_polarisation": {"across c": 2.15, "along c": 2.73}, "birefringence_at_long_wavelengths": 0.464, "birefringence_at_589_nm": 0.574, "abbe_number": null, "onset_of_direct_absorption_at_1_per_μm_eV": 3.14, "onset_above_band_gap_eV": 0.65, "onset_of_direct_absorption_at_10_per_μm_eV": 3.42, "direct_absorption_at_589_nm_per_μm": 0, "efficiency_of_an_ideal_solar_cell_0.5_μm_thick_by_direct_absorption_percent": 2.8}, "ground_state": {"method": "r²SCAN+rVV10", "program": "dft", "energy_above_hull_meV_per_atom": 29, "magnetic_order": "none"}, "notes_on_the_results": {"notes": ["Every transition is moved up by 1.02 eV, which makes the least direct gap 2.75 eV, as in HSE06. The band gap in HSE06 is 2.49 eV, and without phonons nothing is absorbed between the two.", "The transition across r²SCAN+rVV10's least direct gap, at the zone-boundary point k = (0.5, 0.5, 0), is forbidden or nearly so: its Kane energy 2|p|²/m is under 0.01 eV. The first transition at that point whose mean Kane energy is 1 eV or more lies 0.82 eV higher.", "Direct absorption that is under 1 per μm, but can still matter in a thick piece, begins at the least direct gap of 2.75 eV.", "The polarisations' onsets lie close together: their spread, from where one reaches 1 per μm to where all do, is 0.05 eV.", "Up to 10 eV, the mean ε₂, smoothed by 0.1 eV, has peaks of 5.8 at 4.3 eV, 7.5 at 4.9 eV and 6.3 at 8.2 eV.", "The mean index rises by 0.1215 from 656 to 486 nm, for an Abbe number of 11.2, which doesn't count, since the crystal absorbs at or near those wavelengths.", "Sunlight (AM1.5G) offers 6.3 mA/cm² above the band gap of 2.49 eV, of which a film 500 nm thick on a mirror, with no reflection at its front, absorbs 1.4 by direct transitions. With only the radiative loss of a perfect absorber with that gap, a film's efficiency would be 2.8%."]}, "run_times": {"this_property": ["HSE06 single point with band energies (14 atoms, 3×3×3 k-mesh, bands at 4 k-points): 22 s on 16 vCPUs (Intel Xeon).", "r²SCAN+rVV10 single point with independent-particle optics (14 atoms, 75 k-points, 144 bands, k·p interpolation between the k-points): 73 s on 4 vCPUs (Intel Xeon).", "r²SCAN+rVV10 single point with independent-particle optics (14 atoms, 75 k-points, 1 k-point for the optics, 36 empty bands): 68 s on 4 vCPUs (Intel Xeon).", "Together these used 15 vCPU-minutes."]}}